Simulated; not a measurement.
{"formula": "Hf4CuSi4", "space_group": "C2/m", "property": "surface energy and work function", "of": {"face": "(0 1 0)", "termination": "Hf4CuSi4, with Hf4CuSi4 at 1.87 Å beneath it as cut"}, "method": {"name": "r²SCAN on a slab", "program": "dft", "known_error": "In our r²SCAN tests, work functions were 0.2 eV too low on average and up to 0.7 (37 faces of 16 crystals), and five elements' mean surface energies within 21% of measurement; compounds' are untested."}, "notes": ["The surface stress is rough: in our test on one face of a metal, it went from 0.8 to 1.9 N/m with the mesh and the thickness.", "The cut breaks 25.4 Hf–Si (2.70 to 2.87 Å), 10.2 Hf–Hf (3.28 to 3.39 Å), 5.1 Cu–Si (2.36 Å) and 5.1 Hf–Cu (3.03 Å) bonds per nm², for the two new faces together.", "The slab is bare and stoichiometric. A learned potential (PET-OMat) chose its cut and starting positions, from which r²SCAN relaxed it. A reconstruction may have been missed, and no other thickness was tried.", "The values leave out spin–orbit coupling."], "structure": {"cell": {"a": 9.683, "b": 3.735, "c": 8.621, "beta": 109.67}, "sites": [["Hf", "4i", 0.1083, 0, 0.3799], ["Hf", "4i", 0.2456, 0, 0.8422], ["Cu", "2a", 0, 0, 0], ["Si", "4i", 0.3859, 0, 0.3865], ["Si", "4i", 0.4627, 0, 0.1487]], "relaxed_in": "r²SCAN", "starting_structure": "a measured one from the Crystallography Open Database", "slab": {"atoms": 54, "thickness_A": 11.2, "surface_cell": {"a": 8.62, "b": 9.68, "gamma": 109.7}}}, "values": {"surface_energy_J_per_m2": 2.52, "work_function_eV": 4.23, "tensile_surface_stress_averaged_over_directions_N_per_m": 1.9, "outer_atoms_move_out_from_slab_middle_A": {"Hf": -0.12, "Si": 0.08, "Cu": -0.02}}, "ground_state": {"method": "r²SCAN", "program": "dft", "energy_above_hull_meV_per_atom": 0, "magnetic_order": "none"}, "run_times": {"this_property": ["The learned potential PET-OMat, first guess at the structure, which DFT may not use (9 atoms): 9 s on 4 vCPUs (Intel Xeon).", "The learned potential PET-OMat, screening and relaxations of candidate slabs, 4 runs (at most 112 atoms): from 45 s (1 face) to 2.3 min (15 faces) on 16 vCPUs, summing to 4.7 min.", "r²SCAN relaxation in a fixed cell (45 atoms, 28 k-points, cell with vacuum, 5 steps): 56 s on 16 vCPUs (AMD EPYC).", "r²SCAN single point, 3 runs: from 64 s (9 atoms, 1,485 k-points) to 81 s (45 atoms, 55 k-points, cell with vacuum) on 16 vCPUs, summing to 3.5 min.", "r²SCAN relaxation in a fixed cell, 3 runs (cell with vacuum): from 30 s (18 atoms, 100 k-points, 5 steps) to 96 s (54 atoms, 20 k-points, 6 steps) on 16 vCPUs (AMD EPYC), summing to 3.2 min.", "r²SCAN single point, 5 runs: from 36 s (18 atoms, 225 k-points, cell with vacuum) to 2.8 min (54 atoms, 42 k-points, cell with vacuum) on 16 vCPUs, summing to 7.2 min.", "Together these used 5.2 vCPU-hours.", "These runs were for 4 cuts of its faces together."]}}